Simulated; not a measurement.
{"reaction": "[Zn(CH₂N₅)₂(H₂O)₄] ⇌ [Zn(CH₂N₅)₂(OH)(H₂O)]⁻ + 2 H₂O + H⁺", "what": "Loss of a proton from Zn(II) with 2 × 5-aminotetrazolate, at a net charge of 0", "ligand": {"name": "5-aminotetrazolate", "as_a_neutral_molecule": "CH₃N₅", "SMILES_without_its_movable_protons,_and_with_its_donors_numbered": "Nc1[n-:1][n:2][n:3][n:4]1"}, "about": "An equilibrium in water at 25 °C and infinite dilution, of the sort that decides what wet etches, cleans and polishes dissolve and keep in solution. A complex here has one central atom, and is given in its lowest form found, with whatever number of bound waters that has. Ions and ligands are crossed to fill series, so many of these species would really precipitate, polymerise or react further, or form too slowly to be seen, and none of that is considered.", "series": ["Loss of a proton from M(II) with 2 × 5-aminotetrazolate, at a net charge of 0", "Loss of a proton from Zn(II) with 2 × L, at a net charge of 0", "Loss of a proton from Zn(II) with n × 5-aminotetrazolate, at a net charge of +2 − n", "Loss of a proton from Zn(II) with 2 × 5-aminotetrazolate, at a net charge of q"], "method": {"solvent": "There are two models of the water, both inside a continuum. The fuller one gives each solute 12 explicit outer waters, beyond any that are bound to its centre. The other has no outer waters. The continuum has no hydrogen bonds, and hydrates small or highly charged ions too weakly, so without outer waters a reaction that neutralises charge is often too favourable by many powers of ten.", "structures": "The learned potential OrbMol-v2, with a cheap continuum and corrections from DFT, searched the number of bound waters, the donors, the protons' places, the shape and the conformation. The lowest forms were then relaxed in B3LYP-D4 by PySCF, in C-PCM water with SMD's radii, with def2-SVP on H to F, def2-TZVP on heavier atoms (less the main groups' f functions), and diffuse functions on N, chalcogens and halogens. They were ranked by their free energy in ωB97M-V, the main method, less 8 kJ/mol for each bound water, which is our estimate of its gain from outer waters. The lowest was given outer waters, as were any close second and any likely form with one or two more bound waters, which may last only among outer ones. The lowest of those was then taken, by that method and the potential's vibrations, or by DFT's own where those were in doubt. It's used in every method. The model with no outer waters uses the form from which that cluster was begun, which needn't be its own lowest. Except under its clusters, a species is described below as it is with no outer waters.", "outer_waters": "The learned potential searched about 250 arrangements of the outer waters on that form, and B3LYP-D4 relaxed the whole of the likeliest cluster in which the solute keeps its protons and ligands. Its vibrations are from one-sided differences of DFT's forces, less the potential's estimate of their anharmonic error. A solute X has the chemical potential of X(H₂O)₁₂, less that of (H₂O)₁₂ at a twelfth of the liquid's concentration. One minimum so stands for the liquid's many arrangements. Bound waters may come off as it relaxes, which leaves more than 12 outer ones, and those further ones are subtracted at water's own chemical potential. The solute's conformation isn't searched again among the waters, so it may keep an inner hydrogen bond that they would really open. A free ligand, or an ion with only water's ligands, usually has the mean of two or three independent searches. Any CCSD(T) value with outer waters is ωB97M-V's, plus what CCSD(T) changes in the reaction without them, in which each proton is for this counted as H₃O⁺ less H₂O. There is none if a species has another form among the waters.", "free_energies": "All methods share the terms for nuclear motion: a rigid rotor with B3LYP-D4's unscaled harmonic vibrations, from differences of its forces, with Grimme's free-rotor entropy for modes under about 100 cm⁻¹. Small imaginary wavenumbers, which waters' nearly free turns often give, count as real. The terms include the spin's multiplicity and the symmetry number, which for a complex and its clusters is that of its donors on the nearest ideal polyhedron, halved if it's chiral and its ligand isn't. A linear complex has the whole molecule's, if that is larger. Other forms, conformers and orbital degeneracy aren't counted. Solutes are at 1 mol/L, and water is the pure liquid.", "energies": "Final energies are single points by PySCF, in the def2-TZVPD basis with density fitting, in SMD's continuum of water at 25 °C, with SMD18's radii for Br and I and at least 2 Å for each metal. Elements past Kr have def2's scalar-relativistic core potentials, and there is no other relativity, no spin–orbit coupling and no counterpoise correction. The second continuum is C-PCM, with 1.2 times the van der Waals radii (1.32 Å for H, and at least 2.4 Å for metals) and no surface tensions. The values in a vacuum are on the same structures. There most ions with two or more negative charges don't bind their last electrons, which only the basis holds in.", "water": "With outer waters, a water molecule's chemical potential is the step from (H₂O)₁₂ to (H₂O)₁₃, by the means of about 16 searches of each. Without them, it's that of one molecule in the continuum, at 55.34 mol/L.", "protons": "With outer waters, the proton's chemical potential is calculated, as the step from (H₂O)₁₂ to H⁺(H₂O)₁₂. Without them it isn't calculated: its hydration free energy is −1112.5 kJ/mol, which Tissandier and colleagues derived from measurements (as given by Kelly, Cramer and Truhlar, J. Phys. Chem. B 111, 408).", "properties": "Charges, spins and Wiberg's bond orders are of ωB97M-V's orbitals in SMD, in intrinsic atomic orbitals that are built on the free atoms' Hartree–Fock orbitals. The frontier levels are that calculation's too, where the lowest empty one is often a diffuse state, and the dipole is about the centre of mass.", "tests": "Of 464 species that were searched again with twice the starts, 13 came out over 14 kJ/mol lower with outer waters, which is 2.5 powers of ten in a constant, and 13 as much higher. The largest fall was 25 kJ/mol. Of 925 searches of outer waters on ions that had several, 1 ended over 25 kJ/mol above their middle one, or the lower of two. Such a stray is left out, but wouldn't be noticed in a complex with a ligand, which nearly always has only one. In 189 reactions with no outer waters, ωB97M-V/def2-QZVPPD was 2.9 kJ/mol from the main method on average (4.2% of their free energies' mean size). In 189 reactions with no outer waters, ωB97M-V by Psi4 was 0.9 kJ/mol from the main method on average (1.3% of their free energies' mean size).", "runs": "The runs below include those on rival forms, whose warnings needn't apply to the forms that are used."}, "results": [{"model": "with 12 outer waters", "equation": "[Zn(CH₂N₅)₂(H₂O)₄] ⇌ [Zn(CH₂N₅)₂(OH)(H₂O)]⁻ + 2 H₂O + H⁺", "known_error": "Against 183 pKa values of complexes and oxoacids that were measured, or follow from measured constants, ωB97M-V's values with 12 outer waters were 1.6 powers of ten off on average (26% of their mean size), with a mean error of −0.3. The other methods' average misses were: PBE0-D3(BJ) 2.2, r²SCAN-D4 2.6, CCSD(T) 2.1 (on 81). Between like-charged cases that differ only in the ion or the ligand, the 1548 changes were off by 55% of their measured mean size, and 90% of the 1221 of a power of ten or more had the right sign. Within one oxidation state, the 563 changes were off by 80% of their measured mean size, and 85% of the 362 of a power of ten or more had the right sign. The check of ωB97M-V, whose marks were 2 powers of ten, 50% and 85%, was missed. For the 50 with this case's charges, the mean error was −1.0, with a standard deviation of 2.2. For the 5 with this ion, the mean error was −0.3, with a standard deviation of 2.0. Too few have this ligand to give an error for those.", "scatter": "Independent searches of one solute's outer waters scatter by about 6 kJ/mol, which here is a standard deviation of about 1.4 in the value.", "pKa": {"ωB97M-V": 8.9, "PBE0-D3(BJ)": 4.7, "r²SCAN-D4": 6.4}, "agreement": "The 3 methods agree in sign, and span 4.2, or 47% of ωB97M-V's value. They share the structures and the model of the water, whose errors aren't in that spread."}, {"model": "with no outer waters", "equation": "[Zn(CH₂N₅)₂(H₂O)₄] ⇌ [Zn(CH₂N₅)₂(OH)(H₂O)]⁻ + 2 H₂O + H⁺", "known_error": "Against 184 pKa values of complexes and oxoacids that were measured, or follow from measured constants, ωB97M-V's values with no outer waters were 3.7 powers of ten off on average (61% of their mean size), with a mean error of −1.6. The other methods' average misses were: PBE0-D3(BJ) 3.7, r²SCAN-D4 3.6, LC-ωPBE-D3(BJ) 3.8, CCSD(T) 4.3 (on 98). Between like-charged cases that differ only in the ion or the ligand, the 1583 changes were off by 91% of their measured mean size, and 87% of the 1256 of a power of ten or more had the right sign. Within one oxidation state, the 564 changes were off by 118% of their measured mean size, and 85% of the 363 of a power of ten or more had the right sign. The check of ωB97M-V, whose marks were 2 powers of ten, 50% and 85%, was missed. For the 51 with this case's charges, the mean error was −1.4, with a standard deviation of 3.9. For the 5 with this ion, the mean error was −0.3, with a standard deviation of 3.6. Too few have this ligand to give an error for those.", "pKa": {"ωB97M-V": 4.8, "PBE0-D3(BJ)": 6.5, "r²SCAN-D4": 6.8, "LC-ωPBE-D3(BJ)": 5.2}, "agreement": "The 4 methods agree in sign, and span 2.0, or 42% of ωB97M-V's value. They share the structures and the model of the water, whose errors aren't in that spread.", "in_another_continuum": {"ωB97M-V in C-PCM": 5.7}}], "free_energy's_parts_kJ_per_mol": {"ωB97M-V energy in a vacuum": 1397.5, "ωB97M-V SMD solvation": -138.9, "the protons' cited hydration": -1112.5, "B3LYP-D4 nuclear motion, with spin and symmetry": -118.5, "total with no outer waters": 27.6, "ωB97M-V change to the model with outer waters": 23.3, "total with 12 outer waters": 50.9}, "species": [{"species": "[Zn(CH₂N₅)₂(H₂O)₄]", "spin": "singlet", "coordination_number": 6, "shape": "octahedral", "opposite_each_other": ["H₂O and H₂O", "H₂O and ring N (like atom 1) of CH₂N₅", "H₂O and ring N (like atom 1) of CH₂N₅"], "bonds_to_the_centre": [{"donor": "ring N (like atom 1) of CH₂N₅", "B3LYP-D4_lengths_Å": [2.074, 2.079], "ωB97M-V_bond_orders": [0.17, 0.16]}, {"donor": "H₂O", "B3LYP-D4_lengths_Å": [2.183, 2.205, 2.21, 2.217], "ωB97M-V_bond_orders": [0.1, 0.09, 0.09, 0.09]}], "ωB97M-V_charges_e": {"Zn": 1.54, "CH₂N₅, on average": -0.81, "H₂O, on average": 0.02}, "most_positive_proton": {"on": "O", "ωB97M-V_charge_e": 0.427, "B3LYP-D4_bond_length_Å": 0.971}, "ωB97M-V_levels_eV": {"highest filled": -8.892, "lowest empty": 0.539}, "ωB97M-V_dipole_D": 12.01, "ωB97M-V_SMD_solvation_energy_kJ_per_mol": -195.6, "B3LYP-D4_zero_point_energy_kJ_per_mol": 540.5, "symmetry_number": 2, "searched": {"relaxations by the learned potential": 308, "constitutions ranked by DFT": 32, "forms that DFT began to relax": 9}, "other_forms": [{"form": "[Zn(CH₂N₅)₂(H₂O)₃]", "spin": "singlet", "shape": "trigonal bipyramidal", "donors": {"ring N (like atom 1) of CH₂N₅": 2, "H₂O": 3}, "free_energy_above_it_with_no_outer_waters_kJ_per_mol": {"ωB97M-V": -3.8, "PBE0-D3(BJ)": -6.7, "r²SCAN-D4": -0.6, "LC-ωPBE-D3(BJ)": -10.0}}, {"form": "[Zn(CH₂N₅)₂(H₂O)₂]", "spin": "singlet", "shape": "tetrahedral", "donors": {"ring N (like atom 1) of CH₂N₅": 2, "H₂O": 2}, "free_energy_above_it_with_no_outer_waters_kJ_per_mol": {"ωB97M-V": -4.3, "PBE0-D3(BJ)": -12.0, "r²SCAN-D4": -0.4, "LC-ωPBE-D3(BJ)": -18.9}}], "B3LYP-D4_harmonic_wavenumbers_cm⁻¹": "35 39 48 59 76 88 96 100 110 122 132 145 154 168 172 183 189 208 236 250 261 275 292 306 317 342 354 381 400 425 446 454 472 514 534 541 665 671 711 720 741 746 752 781 806 833 865 1053 1054 1106 1131 1138 1151 1161 1167 1192 1197 1308 1333 1482 1486 1544 1556 1575 1583 1584 1601 1606 1616 3365 3414 3417 3534 3578 3606 3631 3752 3799 3801 3807 3830", "B3LYP-D4_atoms_Å": "Zn 0.000 0.000 0.000; N -0.056 2.002 3.013; C -0.704 2.451 1.884; N -0.685 1.830 0.695; N -1.494 2.561 -0.104; N -1.973 3.556 0.573; N -1.499 3.527 1.833; H -0.022 2.689 3.762; H 0.858 1.588 2.839; N -0.680 -1.114 3.257; C 0.615 -1.300 2.785; N 1.037 -0.790 1.619; N 2.320 -1.180 1.493; N 2.638 -1.906 2.523; N 1.591 -2.001 3.365; H -0.856 -1.637 4.114; H -0.877 -0.118 3.412; O -1.848 -1.005 0.678; O -0.893 0.618 -1.894; O 1.993 0.665 -0.672; O 0.352 -1.871 -1.137; H -1.680 -1.207 1.633; H -1.949 -1.870 0.250; H -1.586 0.022 -2.219; H -1.357 1.440 -1.602; H 2.189 0.500 -1.607; H 2.587 0.071 -0.170; H 0.506 -1.719 -2.083; H 1.134 -2.358 -0.831", "forms_compared_with_outer_waters": {"about": "Each is from its own search, and as DFT left it. Their free energies are by ωB97M-V and the learned potential's vibrations, and are unsure by about 10 kJ/mol. ", "forms": [{"form": "[Zn(CH₂N₅)₂(H₂O)₄]", "spin": "singlet", "shape": "octahedral", "donors": {"ring N (like atom 1) of CH₂N₅": 2, "H₂O": 4}, "free_energy_kJ_per_mol": 0}, {"form": "[Zn(CH₂N₅)₂(H₂O)₂]", "spin": "singlet", "shape": "tetrahedral", "donors": {"ring N (like atom 1) of CH₂N₅": 2, "H₂O": 2}, "free_energy_kJ_per_mol": 7}]}, "its_clusters_with_outer_waters": [{"hydrogen_bonds_given_to_the_outer_waters": 6, "hydrogen_bonds_taken_from_them": 7, "ωB97M-V_charge_on_them_e": -0.13, "B3LYP-D4_bonds_to_the_centre_Å": {"ring N (like atom 1) of CH₂N₅": [2.098, 2.108], "H₂O": [2.152, 2.154, 2.212, 2.286]}, "ωB97M-V_chemical_potential_less_that_with_no_outer_waters_kJ_per_mol": -4.0}], "the_first_cluster's_B3LYP-D4_atoms_Å": "Zn 0.000 0.000 0.000; N -0.246 1.444 3.344; C -0.644 2.175 2.259; N -0.521 1.781 0.978; N -1.094 2.752 0.241; N -1.545 3.669 1.029; N -1.288 3.352 2.307; H -0.282 1.949 4.236; H 0.629 0.930 3.218; N -1.953 -1.074 2.729; C -0.769 -1.769 2.507; N 0.112 -1.421 1.553; N 1.087 -2.334 1.622; N 0.805 -3.187 2.561; N -0.356 -2.865 3.148; H -2.555 -1.558 3.395; H -1.754 -0.127 3.076; O -2.234 -0.484 -0.023; O -0.255 1.210 -1.834; O 2.102 0.458 0.060; O 0.227 -1.579 -1.447; H -2.417 -0.702 0.926; H -2.370 -1.318 -0.500; H -0.917 0.864 -2.495; H -0.658 2.021 -1.452; H 2.359 0.943 -0.757; H 2.660 -0.362 0.052; H 1.119 -1.568 -1.890; H 0.155 -2.458 -1.044; O -4.046 0.918 -1.667; H -3.480 0.596 -0.935; H -4.202 1.879 -1.515; O 3.255 -4.016 3.604; H 2.341 -3.877 3.247; H 3.604 -4.778 3.117; O 2.709 -1.454 -2.530; H 3.162 -1.635 -1.682; H 2.745 -0.478 -2.629; O 2.653 0.563 2.869; H 3.252 -0.214 2.905; H 2.483 0.686 1.915; O -2.158 0.343 -3.523; H -2.923 0.595 -2.940; H -2.242 0.898 -4.312; O -1.798 4.866 4.536; H -2.755 4.878 4.689; H -1.672 4.349 3.689; O 2.368 1.349 -2.517; H 2.697 2.158 -2.937; H 1.386 1.437 -2.455; O 4.423 -1.655 2.799; H 5.298 -1.560 3.204; H 4.066 -2.518 3.130; O -4.706 3.594 -1.501; H -5.622 3.675 -1.195; H -4.207 4.287 -0.998; O 3.413 -1.922 0.192; H 2.581 -2.219 0.650; H 4.033 -1.798 0.942; O -3.303 5.474 -0.079; H -2.610 4.903 0.355; H -2.812 6.088 -0.645; O -0.430 2.949 5.971; H -0.975 3.662 5.557; H -1.033 2.496 6.579"}, {"species": "[Zn(CH₂N₅)₂(OH)(H₂O)]⁻", "spin": "singlet", "coordination_number": 4, "shape": "distorted tetrahedral", "bonds_to_the_centre": [{"donor": "ring N (like atom 1) of CH₂N₅", "B3LYP-D4_lengths_Å": [2.002, 2.012], "ωB97M-V_bond_orders": [0.2, 0.18]}, {"donor": "OH", "B3LYP-D4_lengths_Å": [1.899], "ωB97M-V_bond_orders": [0.25]}, {"donor": "H₂O", "B3LYP-D4_lengths_Å": [2.162], "ωB97M-V_bond_orders": [0.09]}], "ωB97M-V_charges_e": {"Zn": 1.52, "CH₂N₅, on average": -0.86, "H₂O": 0.02, "OH": -0.81}, "most_positive_proton": {"on": "O", "ωB97M-V_charge_e": 0.431, "B3LYP-D4_bond_length_Å": 0.971}, "ωB97M-V_levels_eV": {"highest filled": -8.699, "lowest empty": 0.689}, "ωB97M-V_dipole_D": 9.16, "ωB97M-V_SMD_solvation_energy_kJ_per_mol": -273.0, "B3LYP-D4_zero_point_energy_kJ_per_mol": 376.3, "symmetry_number": 1, "searched": {"relaxations by the learned potential": 308, "constitutions ranked by DFT": 32, "forms that DFT began to relax": 9}, "other_forms": [{"form": "[Zn(CH₂N₅)₂(OH)(H₂O)₂]⁻", "spin": "singlet", "shape": "trigonal bipyramidal", "donors": {"ring N (like atom 2) of CH₂N₅": 1, "ring N (like atom 1) of CH₂N₅": 1, "OH": 1, "H₂O": 2}, "free_energy_above_it_with_no_outer_waters_kJ_per_mol": {"ωB97M-V": 12.7, "PBE0-D3(BJ)": 12.0, "r²SCAN-D4": 5.7, "LC-ωPBE-D3(BJ)": 17.7}}, {"form": "[Zn(CH₂N₅)₂(OH)]⁻", "spin": "singlet", "shape": "trigonal planar", "donors": {"ring N (like atom 1) of CH₂N₅": 2, "OH": 1}, "free_energy_above_it_with_no_outer_waters_kJ_per_mol": {"ωB97M-V": 17.7, "PBE0-D3(BJ)": 13.1, "r²SCAN-D4": 18.5, "LC-ωPBE-D3(BJ)": 13.1}}], "B3LYP-D4_harmonic_wavenumbers_cm⁻¹": "26 34 56 67 81 84 108 111 141 144 150 173 227 250 278 308 320 346 353 432 445 466 506 518 530 681 690 696 720 753 756 760 772 817 1042 1046 1098 1130 1134 1142 1161 1164 1183 1193 1320 1332 1485 1489 1549 1554 1595 1620 1625 3336 3517 3543 3591 3645 3795 3821", "B3LYP-D4_atoms_Å": "Zn 0.000 0.000 0.000; N 1.810 2.926 -0.217; C 0.638 2.955 0.488; N -0.137 1.878 0.710; N -1.151 2.309 1.496; N -0.988 3.572 1.724; N 0.126 4.023 1.112; H 1.938 2.125 -0.833; H 2.118 3.815 -0.602; N -2.792 -0.262 1.751; C -1.863 -1.259 1.978; N -0.648 -1.280 1.397; N -0.062 -2.428 1.801; N -0.891 -3.059 2.570; N -2.038 -2.359 2.711; H -3.635 -0.366 2.312; H -2.407 0.691 1.817; O -1.892 -0.138 -1.037; O 1.478 -0.095 -1.188; H -2.101 0.637 -1.583; H 1.650 -0.998 -1.490; H -2.576 -0.154 -0.332", "forms_compared_with_outer_waters": {"about": "Each is from its own search, and as DFT left it. Their free energies are by ωB97M-V and the learned potential's vibrations, and are unsure by about 10 kJ/mol. ", "forms": [{"form": "[Zn(CH₂N₅)₂(OH)(H₂O)]⁻", "spin": "singlet", "shape": "tetrahedral", "donors": {"ring N (like atom 1) of CH₂N₅": 2, "H₂O": 1, "OH": 1}, "free_energy_kJ_per_mol": 0}, {"form": "[Zn(CH₂N₅)₂(OH)(H₂O)₂]⁻", "spin": "singlet", "shape": "trigonal bipyramidal", "donors": {"ring N (like atom 2) of CH₂N₅": 1, "ring N (like atom 1) of CH₂N₅": 1, "OH": 1, "H₂O": 2}, "free_energy_kJ_per_mol": 7}]}, "its_clusters_with_outer_waters": [{"hydrogen_bonds_given_to_the_outer_waters": 5, "hydrogen_bonds_taken_from_them": 10, "ωB97M-V_charge_on_them_e": -0.43, "B3LYP-D4_bonds_to_the_centre_Å": {"ring N (like atom 1) of CH₂N₅": [2.023, 2.029], "OH": [1.924], "H₂O": [2.077]}, "ωB97M-V_chemical_potential_less_that_with_no_outer_waters_kJ_per_mol": -5.8}], "the_first_cluster's_B3LYP-D4_atoms_Å": "Zn 0.000 0.000 0.000; N 1.586 3.231 0.054; C 0.358 3.049 0.630; N -0.346 1.903 0.613; N -1.472 2.153 1.320; N -1.434 3.371 1.749; N -0.307 3.971 1.342; H 1.698 2.784 -0.865; H 1.888 4.203 0.049; N -0.804 -0.065 3.493; C -0.737 -1.219 2.777; N -0.475 -1.321 1.456; N -0.477 -2.645 1.181; N -0.716 -3.296 2.267; N -0.882 -2.448 3.295; H -1.270 -0.143 4.404; H -1.061 0.767 2.965; O -1.531 -0.306 -1.369; O 1.700 -0.221 -0.872; H -1.413 0.332 -2.129; H 1.796 -1.103 -1.284; H -2.369 -0.058 -0.896; O 1.805 -2.797 -2.146; H 1.936 -2.700 -3.101; H 0.832 -2.937 -2.033; O -2.181 -0.272 6.121; H -2.840 0.430 6.225; H -2.678 -1.111 6.276; O -3.424 -2.711 6.565; H -4.207 -2.835 6.007; H -2.731 -3.304 6.171; O -2.616 5.425 3.371; H -1.858 6.004 3.152; H -2.401 4.609 2.867; O -1.324 -4.051 5.497; H -1.133 -3.362 4.803; H -1.410 -4.863 4.958; O -1.212 -5.894 3.260; H -1.032 -5.049 2.778; H -2.048 -6.218 2.893; O -0.872 -3.069 -1.576; H -0.719 -3.088 -0.600; H -1.216 -2.162 -1.712; O -0.973 1.451 -3.299; H -1.023 1.084 -4.194; H -0.004 1.586 -3.124; O 1.611 1.755 -2.537; H 2.343 1.743 -3.171; H 1.719 0.928 -1.955; O 3.326 0.944 0.941; H 2.915 1.826 0.862; H 2.809 0.413 0.278; O -3.501 0.424 0.339; H -2.926 1.075 0.808; H -4.258 0.938 0.019; O -0.145 6.554 2.375; H -0.274 7.194 1.659; H -0.111 5.668 1.927"}], "run_times": ["a search by a learned potential (OrbMol-v2, with a cheap continuum), with single points and forces by B3LYP-D4 in C-PCM water in PySCF, 2 runs (28 to 29 atoms): 1,028 to 1,038 s each on 16 vCPUs (AMD EPYC).", "relaxation of the likeliest forms by B3LYP-D4 in C-PCM water, in PySCF, 2 runs (28 to 29 atoms): 787 to 905 s each on 16 vCPUs (AMD EPYC).", "a search by a learned potential (OrbMol-v2, with a cheap continuum), with single points by B3LYP-D4 in C-PCM water in PySCF (3 atoms): 18 s on 8 vCPUs (AMD EPYC).", "relaxation of the likeliest forms by B3LYP-D4 in C-PCM water, in PySCF (3 atoms): 17 s on 4 vCPUs (AMD EPYC).", "vibrations by B3LYP-D4 in C-PCM water, in PySCF (3 atoms): 5 s on 4 vCPUs (AMD EPYC).", "def2-TZVPD single points in PySCF, in four functionals in SMD water, and in ωB97M-V also in C-PCM and a vacuum, 2 runs (3 to 19 atoms): 11 to 904 s each on 4 vCPUs (AMD EPYC).", "def2-TZVPD single points in PySCF, in four functionals in SMD water, and in ωB97M-V also in C-PCM and a vacuum, 7 runs (22 to 29 atoms): 393 to 1,321 s each on 8 vCPUs (AMD EPYC, Intel Xeon).", "vibrations by B3LYP-D4 in C-PCM water, in PySCF (29 atoms): 848 s on 32 vCPUs (AMD EPYC).", "vibrations by B3LYP-D4 in C-PCM water, in PySCF, 5 runs (19 to 26 atoms): 511 to 1,644 s each on 16 vCPUs (AMD EPYC).", "a search of outer waters by a learned potential (OrbMol-v2, with a cheap continuum), 4 runs (58 to 65 atoms): 883 to 1,388 s each on 32 vCPUs (AMD EPYC, Intel Xeon).", "relaxation with outer waters by B3LYP-D4 in C-PCM water, in PySCF, 4 runs (58 to 65 atoms): 839 to 1,557 s each on 32 vCPUs (AMD EPYC, Intel Xeon).", "def2-TZVPD single points in PySCF, in three functionals in SMD water (65 atoms): 974 s on 60 vCPUs (Intel Xeon).", "def2-TZVPD single points in PySCF, in three functionals in SMD water, 3 runs (58 to 62 atoms): 1,194 to 1,463 s each on 32 vCPUs (Intel Xeon).", "vibrations with outer waters by B3LYP-D4 in C-PCM water, in PySCF, 7 runs (58 to 65 atoms): 2,719 to 4,223 s each on 32 vCPUs (AMD EPYC, Intel Xeon).", "a search for forms with more bound waters by a learned potential (OrbMol-v2, with a cheap continuum), with single points by B3LYP-D4 in C-PCM water in PySCF (28 atoms): 178 s on 8 vCPUs (AMD EPYC)."]}